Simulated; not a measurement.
{"title": "Diffusion of Cd through TiN, by N vacancies", "series": ["Cd in conducting nitrides, on a non-metal's site", "Guests in TiN, on the N site"], "method": "Plane-wave PAW DFT in our DFT code, in a neutral periodic cell of the ideal crystal, of fixed size, at 0 K, with no zero-point energy or spin–orbit coupling. The learned potential PET-OMat-S 1.0 proposed starting structures, and gives none of the values. r²SCAN relaxed them with quicker settings: a 2×2×2 k-mesh, a smearing of 0.2 eV, coarser grids, larger cores for a host's late metals, and plane waves that fade out around 390 eV. r²SCAN's energies are single points at those structures, on a 6×6×6 mesh (interpolated from a coarser one) with that cutoff at 510 eV and a search for lower electronic and magnetic states, and are extrapolated from a smearing of 0.1 eV to none. PBEsol, RPBE and optB86b-vdW gave single points on the coarse mesh, with spin only where r²SCAN has moments and with those structures stretched to each one's own lattice, and take r²SCAN's correction for the mesh.", "search": "The potential found 3 forms and tried 24 paths between them. r²SCAN then made 4 relaxations, screened the saddles that could matter by single points, and made 4 climbing-image elastic bands, from bent starts. No saddle's vibrations were calculated. The search allows one vacancy, within 5.4 Å of the guest, and at most one host atom on a wrong site, so it leaves out clusters of vacancies. This is diffusion through the perfect lattice, while in a real film grain boundaries are often much faster.", "definitions": "The migration barrier is the highest saddle of the lowest path found on which the guest can travel without end, over the defect's lowest form. The pair has to travel as a whole, so the vacancy must also get round the guest, or leave it and come back. A binding energy is positive where the two attract. The activation energies are the highest saddle over the lone guest on its site, with and without the cost of making the vacancy, and hold at low temperature while few guests are paired. But where a vacancy costs less than the binding energy, most guests on these sites are paired in equilibrium, so the one with equilibrium vacancies counts from the pair, and equals the migration barrier. Clusters aren't allowed for. A guest that prefers another sort of site has to pay that difference too. A removed host atom goes to a reservoir at either of two limits. Each is where the host meets that pure element (hexagonal close-packed Ti; N₂ gas) or, if that comes first, where the other element's vacancies cost nothing. Each method has its own limits, which are named as in r²SCAN. These are outer bounds, which ignore antisites, the host's other compounds and any that the guest would form. A relaxation volume is by how much the defect would swell a free crystal, and directions are on the conventional cell's three axes.", "known_errors": "Against measurements, the main method's activation energies with equilibrium vacancies, taken at a pure element's chemical potential or midway between the two and not at these records' narrower limits, were 51% off on average (2.25 eV, and at worst 101% too high, for Mo in MoSi₂) for 10 cases in TiC, ZrC, NbC, NiAl, MoSi₂, TiSi₂, CoSi₂ and TiN, and 9 were too high. That misses our mark for the values. The other functionals erred alike. The cell's size and the search's limits explain a part. The rest, which wasn't tested, is probably that real samples are off stoichiometry, and diffuse by clusters of defects or along boundaries. So diffusion in a real film may be many decades faster. The barrier wasn't checked apart from the other terms. In tests, a final mesh 1.6 times as dense moved 9 barriers by 0.01 eV on average (0.4% of their size, and 0.03 eV at most), and 21 vacancies' formation energies by 0.03 eV on average (1.4% of their size, and 0.13 eV at most). Cells of twice the size moved 14 barriers by 0.09 eV on average (3.0% of their size, and 0.39 eV at most), and 12 vacancies' formation energies by 0.07 eV on average (2.3% of their size, and 0.29 eV at most). VASP in our DFT code's place moved 7 barriers by 0.01 eV on average (0.3% of their size, and 0.02 eV at most), and 4 vacancies' formation energies by 0.01 eV on average (0.3% of their size, and 0.02 eV at most). The search can miss a lower path or form. Of 53 routes that a test searched again, twice as hard and with other potentials, 4 ended with a saddle or a resting form over 0.1 eV lower, and 2 with one that much higher, by up to 23% of the barrier. Binding energies are less sure in proportion. The denser mesh moved 7 of them by 0.03 eV on average (9% of their size, and 0.06 eV at most), and the larger cells moved 10 by 0.04 eV (10%, and 0.14 eV at most).", "host": {"name": "TiN", "structure": "rock salt", "space_group": "Fm-3m (225)", "r²SCAN lattice constants, Å": [4.232, 4.232, 4.232], "r²SCAN bulk modulus, GPa": 296, "supercell": "128 sites, at least 11.97 Å from their images", "formation energy, eV per atom": {"r²SCAN": -1.95, "PBEsol": -1.93, "RPBE": -1.52, "optB86b-vdW": -1.94}, "r²SCAN mean Bader charges, e": {"Ti": 1.83, "N": -1.83}, "r²SCAN chemical potentials, in eV from the pure elements'": {"Ti-rich (where N vacancies cost nothing)": {"Ti": -0.89, "N": -3.01}, "N-rich (where Ti vacancies cost nothing)": {"Ti": -3.11, "N": -0.8}}}, "values": {"migration barrier, eV": {"r²SCAN": 3.37, "PBEsol": 3.24, "RPBE": 2.96, "optB86b-vdW": 3.25}, "vacancy's formation energy, eV": {"against pure N": {"r²SCAN": 3.01, "PBEsol": 2.77, "RPBE": 2.05, "optB86b-vdW": 2.93}, "Ti-rich (where N vacancies cost nothing)": {"r²SCAN": 0.0, "PBEsol": 0.0, "RPBE": 0.0, "optB86b-vdW": 0.0}, "N-rich (where Ti vacancies cost nothing)": {"r²SCAN": 2.22, "PBEsol": 2.54, "RPBE": 1.76, "optB86b-vdW": 2.52}}, "activation energy with equilibrium vacancies, eV": {"Ti-rich (where N vacancies cost nothing)": {"r²SCAN": 3.37, "PBEsol": 3.24, "RPBE": 2.96, "optB86b-vdW": 3.25}, "N-rich (where Ti vacancies cost nothing)": {"r²SCAN": 5.47, "PBEsol": 5.74, "RPBE": 4.66, "optB86b-vdW": 5.74}}, "binding energy of the lowest pair, eV": {"r²SCAN": 0.11, "PBEsol": 0.04, "RPBE": 0.06, "optB86b-vdW": 0.03}, "activation energy at a fixed concentration of vacancies, eV": {"r²SCAN": 3.26, "PBEsol": 3.2, "RPBE": 2.89, "optB86b-vdW": 3.22}, "r²SCAN binding energy of a pair 5.18 Å apart, eV": 0.04, "the path's highest hop that moves the guest": {"in which": "the guest moves 2.68 Å", "its top over the lowest pair, eV": {"r²SCAN": 1.65, "PBEsol": 1.78, "RPBE": 1.57, "optB86b-vdW": 1.74}}, "directions": "That barrier is for travel in all three dimensions.", "agreement": "r²SCAN, PBEsol, RPBE and optB86b-vdW put the migration barrier from 2.96 to 3.37 eV, a spread of 12% of r²SCAN's value."}, "rates": {"about": "Each is log₁₀ of a rate in s⁻¹, as ν exp(−E/kT) with that functional's energy. ν is 11 THz, the frequency in a sine-shaped well of the limiting hop's r²SCAN height, length and mass. That leaves out the entropy and the number of equivalent hops, which can add two or more decades, and an error of 0.1 eV is 0.75 decades at 400 °C.", "one pair's passages over the highest saddle": {"100 °C": {"r²SCAN": -32.4, "PBEsol": -30.7, "RPBE": -26.9, "optB86b-vdW": -30.9}, "400 °C": {"r²SCAN": -12.2, "PBEsol": -11.2, "RPBE": -9.1, "optB86b-vdW": -11.3}, "800 °C": {"r²SCAN": -2.8, "PBEsol": -2.2, "RPBE": -0.8, "optB86b-vdW": -2.2}}}, "the lowest form, in r²SCAN": {"form": "The guest is on a site of N, 0.16 Å from its centre. Empty site: N (2.8 Å from the guest).", "guest's nearest atoms' distances, Å": {"Ti": [2.36, 2.36, 2.4, 2.4, 2.47, 2.47], "N": [2.93, 2.93, 2.93, 2.93, 3.04, 3.04]}, "guest's Bader charge, e": -0.74, "guest's Bader volume, Å³": 17.8, "guest's moment, μB": 0.0, "relaxation volume, Å³": 17.3, "atoms around the guest (x y z from it, Å)": "Ti 0.00 -0.25 2.34; Ti 0.00 2.34 -0.26; Ti -2.40 -0.13 -0.13; Ti 2.40 -0.13 -0.13; Ti 0.01 -2.46 -0.14; Ti 0.01 -0.14 -2.46; N -2.11 -0.12 2.03; N -2.11 2.03 -0.12; N 2.12 2.03 -0.12; N 2.12 -0.12 2.03; N 0.00 -2.26 2.03; N 0.00 2.03 -2.26; N -2.13 -0.11 -2.24; N -2.13 -2.24 -0.11; N 2.14 -2.24 -0.11; N 2.14 -0.11 -2.24; N 0.00 -2.23 -2.23"}, "the highest saddle, in r²SCAN": {"on a hop in which": "an atom of N moves 3.01 Å", "that atom's nearest atoms' distances, Å": {"Ti": [1.87, 1.87, 2.2, 2.2], "Cd": [2.09], "N": [2.4]}, "guest's nearest atoms' distances, Å": {"N": [2.09], "Ti": [2.37, 2.37, 2.39, 2.43, 2.43, 2.45]}, "guest's Bader charge, e": -0.34, "guest's Bader volume, Å³": 15.6, "guest's moment, μB": 0.0, "relaxation volume, Å³": 22.5, "atoms around the guest (x y z from it, Å)": "N 1.03 1.03 1.49; Ti -2.37 0.05 -0.02; Ti 0.05 -2.37 -0.02; Ti 0.06 0.06 -2.39; Ti 2.42 0.16 0.02; Ti 0.16 2.42 0.02; Ti -0.11 -0.11 2.45; N -2.09 -2.09 0.00; N -2.08 0.05 -2.12; N 0.05 -2.08 -2.12; N -2.05 2.17 0.03; N 2.17 -2.05 0.03; N -2.10 0.04 2.15; N 0.04 -2.10 2.15; N 0.07 2.19 -2.10; N 2.19 0.07 -2.10; N 2.30 2.30 -0.10"}, "path": {"about": "Energies here are r²SCAN's with the quicker settings, over form A, which is the lowest with the final ones. These hops can be repeated without end, and each round advances the guest by 1.5 Å along [1 0 -1] on average.", "forms": {"A": {"energy, eV": 0.0, "form": "The guest is on a site of N, 0.16 Å from its centre. Empty site: N (2.8 Å from the guest)."}}, "hops": [{"from": "A", "to": "A", "in which": "an atom of N moves 3.01 Å", "top, eV": 3.39}, {"from": "A", "to": "A", "in which": "the guest moves 2.68 Å", "top, eV": 1.66}]}, "run_times": ["r²SCAN relaxation of the perfect supercell, in our DFT code (128 atoms): 56 s on 16 vCPUs (AMD EPYC).", "r²SCAN single points at the full cutoff, on the fine mesh with a search for lower electronic states, and on the coarse mesh, in our DFT code, 2 runs (127 to 128 atoms): 344 to 346 s each on 32 vCPUs (AMD EPYC).", "single points in PBEsol, RPBE, optB86b-vdW, in our DFT code, 2 runs (127 to 128 atoms): 116 to 128 s each on 8 vCPUs (AMD EPYC).", "relaxations of a reference crystal or molecule in each functional, in our DFT code, 8 runs (2 atoms): 6 to 19 s each on 8 vCPUs (AMD EPYC).", "a search for forms and paths with the learned potential PET-OMat-S 1.0, which only proposes structures (127 atoms): 373 s on 8 vCPUs (AMD EPYC).", "a stretch of the search for the lowest path, which is many r²SCAN relaxations and elastic bands, in our DFT code (127 atoms): 96 s on one H100.", "r²SCAN single points at the full cutoff, on the fine mesh with a search for lower electronic states, and on the coarse mesh, in our DFT code, 6 runs (127 to 128 atoms): 33 to 41 s each on one H100.", "single points in PBEsol, RPBE, optB86b-vdW, in our DFT code, 2 runs (127 to 128 atoms): 12 to 46 s each on one H100.", "a search for single sites' forms with the learned potential PET-OMat-S 1.0, which only proposes structures, 2 runs (127 to 128 atoms): 85 to 340 s each on 4 vCPUs (AMD EPYC).", "r²SCAN relaxations of one site, in our DFT code, 2 runs (127 to 128 atoms): 56 to 102 s each on 8 vCPUs (AMD EPYC, AMD EPYC 9755)."]}